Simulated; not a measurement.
{"formula": "Na2Tl2B10O17", "space_group": "C2/c", "property": "orbital make-up of the electronic states", "method": {"name": "r²SCAN, with Löwdin's projections of the states", "program": "our DFT code", "known_error": "In our tests on 61 crystals, our DFT code and VASP agreed within 0.05 eV on a centre and 1 point on a share nine times in ten, but another choice of orbitals often changes a share by 10 to 60% of itself, and typically moves a centre by 0.1 eV, or by 0.3 for an early metal's d and 0.7 for a metal's p."}, "notes": ["Our DFT code projects the states on free atoms' orbitals, made orthogonal by Löwdin's method, and our own script averages over energy, so counts and shares are approximate.", "A shell's centre is the mean energy of the middle 80% of its filled states, over all its element's atoms, and its marks are the means around their 10% and 90% points. Its count includes its share of the bonds, so a formally empty shell has one too.", "What a shell has below the lowest energy that is counted, as in the 2s bands of N, O and F, is left out, so its count can be short.", "Energies are from the valence-band top, and states are counted down to −12 eV, or −17 for Tl 6s. A shell may have gaps between its marks, so its centre is a mean and needn't be a level. Weight in a distant band can pull a mark far out, and the centre too.", "The shares of the highest filled and the lowest empty state are means over any states that are degenerate with them. Those within 0.3 eV can differ, since a flatter band nearby can outweigh that state.", "The rest of the states lies in shells that aren't named, such as most elements' outer s, or in no orbital, as between the atoms. Most metals' empty p shells aren't projected on, so their neighbours' counts and shares take in part of that weight.", "These states are calculated without spin–orbit coupling, which would split Tl 6p.", "The remaining notes are on the crystal's structure and ground state.", "The gap in r²SCAN is typically 20 to 30% too narrow, by our tests.", "With spin–orbit coupling a gap in r²SCAN is usually too narrow, so it needn't be nearer the real one than the gap without."], "caution": "The crystal's structure or ground state is in some doubt; see the notes after the results.", "structure": {"cell": {"a": 21.852, "b": 6.469, "c": 10.936, "beta": 105.78}, "sites": [["Na", "8f", 0.2335, 0.0451, 0.1851], ["Tl", "8f", 0.0711, 0.1885, 0.0779], ["B", "8f", 0.0553, 0.3146, 0.7365], ["B", "8f", 0.1443, 0.3308, 0.6389], ["B", "8f", 0.1547, 0.1322, 0.8449], ["B", "8f", 0.1648, 0.2313, 0.4315], ["B", "8f", 0.1832, 0.4175, 0.0044], ["O", "4e", 0, 0.5991, 0.25], ["O", "8f", 0.0795, 0.3866, 0.6427], ["O", "8f", 0.0851, 0.1656, 0.8198], ["O", "8f", 0.1404, 0.1891, 0.5302], ["O", "8f", 0.1688, 0.0906, 0.3421], ["O", "8f", 0.1753, 0.4709, 0.1197], ["O", "8f", 0.1808, 0.2314, 0.7526], ["O", "8f", 0.1834, 0.213, 0.9758], ["O", "8f", 0.1872, 0.43, 0.4177]], "relaxed_in": "r²SCAN", "starting_structure": "a measured one from the Crystallography Open Database"}, "values": {"filled_shells": {"Tl 6s": {"electrons_per_atom": 1.9, "centre_eV": -2.65, "lower_mark_eV": -4.7, "upper_mark_eV": -0.6}, "Tl 6p": {"electrons_per_atom": 0.4, "centre_eV": -2.1, "lower_mark_eV": -4.8, "upper_mark_eV": -0.7}, "B 2p": {"electrons_per_atom": 1.1, "centre_eV": -5.24, "lower_mark_eV": -7.6, "upper_mark_eV": -2.4}, "O 2p": {"electrons_per_atom": 4.9, "centre_eV": -3.18, "lower_mark_eV": -7.5, "upper_mark_eV": -0.7}}, "shares_within_0.3_eV_of_the_valence_band_top_percent": {"O 2p": 95, "Tl 6s": 1, "B 2p": 1, "the rest": 2}, "shares_within_0.3_eV_of_the_conduction_band_bottom_percent": {"Tl 6p": 81, "O 2p": 7, "Tl 6s": 3, "B 2p": 2, "the rest": 7}, "shares_of_the_highest_filled_state_percent": {"O 2p": 97, "B 2p": 1, "the rest": 2}, "shares_of_the_lowest_empty_state_percent": {"Tl 6p": 80, "O 2p": 6, "B 2p": 2, "Tl 6s": 1, "the rest": 10}}, "ground_state": {"method": "r²SCAN", "program": "our DFT code", "energy_above_hull_meV_per_atom": 0, "magnetic_order": "none"}, "notes_on_the_results": {"notes": ["The remaining notes are on the crystal's structure and ground state.", "The ground state's band edges weren't searched for again with spin–orbit coupling, so its gap with that may be too wide."]}, "run_times": {"this_property": ["Our DFT code, r²SCAN single point with density of states (62 atoms, 48 k-points, 486-point k-mesh for the density of states): 4.8 min on 16 vCPUs (AMD EPYC)."]}}